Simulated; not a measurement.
{"material": "Rh₃Se₈ on AlAs(001)", "family": "metallic compounds on III–V and II–VI semiconductors", "design": {"semiconductor": "AlAs", "face": "(001)", "contact": "Rh3Se8"}, "name": "Rh₃Se₈ on AlAs(001)", "semiconductor": "AlAs", "semiconductor_face": "(001)", "contact": "Rh3Se8", "contact_structure": "relaxed from COD 9008145", "contact_space_group": "R-3", "spin": "none, so any magnetic order is left out", "terminating_element": null, "segregated_element": null, "method": "Periodic cells of alternating semiconductor and contact, each with two interfaces and its own orientation of the contact, which takes the strain. The learned potential PET-MAD chose each cell's endings and arrangement. Our DFT code then relaxed all but the semiconductor's middle in r²SCAN (PAW, 480 eV). A barrier joins r²SCAN's Fermi level to the bulk's HSE06 band edges through the electrostatic potential in that middle, with spin–orbit coupling in the valence edge. It and the interface energy are means of the cell's two interfaces. The interface energy is against the bulk semiconductor and the strained contact, whose strain energy is the learned potential's, at the chemical potentials given, which are in the middle of any range that is left free, and against the pure element for any added atoms. That with no reservoir has each cell at the potentials that favour it least, of those that the two crystals allow. A relaxation has settled once its forces are under 0.12 eV/Å and the next step promises under 0.03 eV, or once they are under 0.35 eV/Å and two steps have gained under 0.03 eV.", "check_against_measurements": {"summary": "This method failed its comparison with measurements on such contacts. Against 47 published barriers of cleanly laid contacts on III–V crystals, nearly all pure metals and two on an antimony-covered face, it was 0.30 eV off (root mean square), and 0.19 eV too low on average. The difference between two contacts on one crystal was 0.22 eV off, which is worse than the 0.17 eV of predicting none, though the difference between two semiconductors under one metal did beat that. These compounds, the ordered alloys and interface energies are unchecked. So these values are this method's, and aren't known to be a real contact's.", "properties": {}}, "notes": ["arsenic's chemical potential is against its layers as r²SCAN relaxed them, which lie much further apart than in grey arsenic", "every interface is clean and at 0 K; the search lets the outer 3 to 4 Å of each crystal mix, which for a reactive metal can take up most or all of the contact, as that may be only 11 Å thick", "the search is short and can miss the lowest arrangement, and the barriers have no image lowering or band bending", "the k-mesh is shifted to leave out the zone's centre, so states at a band's very edge aren't sampled; a negative barrier means that the Fermi level lies in the band, and its size is rough", "VASP supplied the band edges' small steps from the k-mesh to the true extrema, and the spin–orbit shift"], "caution": "Some of these results are doubtful; see the notes after them.", "electron_barrier_eV": 1.0, "hole_barrier_eV": 0.99, "hse06_band_gap_eV": 1.99, "interface_energy_J_per_m2": -0.14, "interface_energy_with_no_reservoir_J_per_m2": 0.56, "values_are": "means over the cells", "cells_without_a_result": 0, "barrier_standard_error_eV": 0.13, "barrier_standard_error_is": "from the difference between a cell's two interfaces", "chemical_potentials_against_the_elements_eV": {"Al": -0.63, "As": -0.63, "Rh": -0.84, "Se": -0.31}, "cells": [{"contact_face": "(01-12)", "contact_strains_percent": [-0.0, -6.3], "area_angstrom2": 96.7, "formula": "Al58As48Rh15Se47", "electron_barrier_eV": 0.85, "hole_barrier_eV": 1.14, "interface_energy_J_per_m2": -0.01, "rough_electron_barriers_at_the_semiconductors_upper_and_lower_faces_from_the_field_in_its_middle_eV": [1.04, 0.67], "k_mesh": [4, 2, 1], "largest_force_eV_per_angstrom": 0.083, "relaxation_settled": true, "thickest_mixed_layer_angstrom": 2.8, "contact_atoms": 62, "contact_atoms_over_3.6_angstrom_from_the_semiconductors": 34, "structure_from_the_learned_potential": {"lattice_angstrom": [[8.028, 0.0, 0.0], [0.0, 12.041, 0.0], [-2.011, -1.949, 38.634]], "species": ["Se", "Se", "Se", "Se", "Se", "Rh", "Rh", "Se", "Al", "Al", "Se", "Se", "Se", "Se", "Se", "Se", "Al", "Al", "Al", "Al", "Al", "Al", "As", "As", "As", "As", "As", "As", "Al", "Al", "Al", "Al", "Al", "Al", "As", "As", "As", "As", "As", "As", "Al", "Al", "Al", "Al", "Al", "Al", "As", "As", "As", "As", "As", "As", "Al", "Al", "Al", "Al", "Al", "Al", "As", "As", "As", "As", "As", "As", "Al", "Al", "Al", "Al", "Al", "Al", "As", "As", "As", "As", "As", "As", "Al", "Al", "Al", "Al", "Al", "Al", "As", "As", "As", "As", "As", "As", "Al", "Al", "Al", "Al", "Al", "Al", "As", "As", "As", "As", "As", "As", "Al", "Al", "Al", "Al", "Al", "Al", "As", "As", "As", "As", "As", "As", "Al", "Al", "Al", "Al", "Al", "Al", "Se", "Se", "Se", "Rh", "Se", "Se", "Se", "Al", "Se", "Al", "Se", "Rh", "Se", "Rh", "Se", "Se", "Se", "Se", "Se", "Se", "Se", "Se", "Rh", "Rh", "Rh", "Rh", "Se", "Se", "Se", "Se", "Se", "Se", "Se", "Se", "Rh", "Rh", "Se", "Se", "Se", "Se", "Se", "Se", "Se", "Se", "Rh", "Rh", "Rh", "Rh", "Se", "Se"], "cartesian_positions_angstrom": [[2.979, 6.464, -14.608], [2.963, 0.481, -14.384], [5.135, 9.622, -14.218], [5.123, 3.515, -14.157], [1.221, 3.162, -13.812], [4.858, 11.801, -13.123], [4.98, 5.968, -13.5], [2.108, 9.058, -13.318], [7.893, 8.292, -13.051], [4.18, 8.128, -12.538], [7.866, 6.132, -11.605], [7.865, 10.143, -11.313], [4.142, 1.836, -11.469], [8.055, 1.802, -11.365], [4.132, 10.187, -11.098], [3.966, 6.008, -11.172], [2.036, 1.898, -10.095], [1.902, 10.072, -9.907], [1.789, 6.018, -9.992], [6.098, 1.964, -10.023], [6.062, 6.056, -9.897], [6.089, 10.09, -9.683], [1.961, 8.014, -8.568], [1.994, 3.961, -8.663], [2.007, 12.056, -8.506], [6.037, 3.994, -8.594], [6.019, 8.012, -8.445], [6.048, 0.087, -8.418], [4.001, 4.032, -7.176], [3.974, 8.007, -7.086], [8.042, 3.991, -7.154], [4.009, 12.045, -7.068], [0.028, 0.026, -7.046], [0.004, 8.02, -7.047], [4.003, 2.039, -5.704], [4.003, 6.001, -5.697], [4.006, 10.02, -5.684], [8.038, 2.034, -5.668], [8.038, 5.986, -5.695], [8.034, 10.038, -5.668], [6.021, 10.034, -4.257], [6.021, 2.007, -4.257], [6.021, 6.021, -4.257], [2.007, 10.034, -4.257], [2.007, 2.007, -4.257], [2.007, 6.021, -4.257], [6.021, 0.0, -2.838], [6.021, 4.014, -2.838], [6.021, 8.028, -2.838], [2.007, 12.041, -2.838], [2.007, 4.014, -2.838], [2.007, 8.028, -2.838], [0.0, 8.028, -1.419], [0.0, 0.0, -1.419], [0.0, 4.014, -1.419], [4.014, 8.028, -1.419], [4.014, 0.0, -1.419], [4.014, 4.014, -1.419], [0.0, 10.034, 0.0], [0.0, 2.007, 0.0], [0.0, 6.021, 0.0], [4.014, 10.034, 0.0], [4.014, 2.007, 0.0], [4.014, 6.021, 0.0], [2.007, 6.021, 1.419], [2.007, 10.034, 1.419], [2.007, 2.007, 1.419], [6.021, 6.021, 1.419], [6.021, 10.034, 1.419], [6.021, 2.007, 1.419], [2.007, 8.028, 2.838], [2.007, 0.0, 2.838], [2.007, 4.014, 2.838], [6.021, 8.028, 2.838], [6.021, 0.0, 2.838], [6.021, 4.014, 2.838], [4.014, 4.014, 4.257], [4.014, 8.028, 4.257], [4.014, 0.0, 4.257], [8.028, 4.014, 4.257], [8.028, 8.028, 4.257], [8.028, 0.0, 4.257], [4.023, 6.01, 5.666], [4.023, 10.041, 5.686], [4.036, 2.008, 5.671], [8.019, 6.014, 5.664], [8.014, 10.039, 5.694], [8.015, 2.008, 5.698], [2.005, 6.0, 7.055], [2.031, 2.025, 7.07], [2.009, 10.026, 7.091], [6.023, 6.002, 7.095], [6.006, 2.014, 7.145], [6.014, 10.064, 7.14], [2.01, 7.983, 8.466], [2.038, 0.024, 8.481], [5.986, 8.008, 8.498], [2.026, 4.019, 8.503], [6.016, 4.027, 8.575], [6.01, 0.03, 8.624], [-0.007, 7.977, 9.851], [3.983, 7.959, 9.922], [0.086, 0.072, 9.934], [0.045, 3.97, 9.942], [3.985, 4.11, 9.986], [3.946, 0.003, 10.016], [0.117, 10.035, 11.172], [0.02, 5.974, 11.3], [3.923, 9.934, 11.347], [3.938, 2.099, 11.379], [0.119, 2.023, 11.496], [3.926, 6.072, 11.535], [6.099, 9.904, 12.43], [5.998, 2.024, 12.67], [6.085, 6.041, 12.747], [1.919, 9.481, 12.76], [1.811, 6.404, 12.957], [2.096, 2.534, 12.994], [5.993, 11.899, 13.777], [6.591, 8.103, 13.924], [5.866, 3.941, 14.19], [1.148, 8.033, 14.567], [1.589, 4.462, 14.452], [1.787, 10.807, 14.772], [2.894, 1.766, 15.119], [4.121, 11.756, 15.384], [3.278, 7.746, 15.485], [6.934, 3.778, 16.504], [-0.067, 1.441, 16.538], [3.038, 3.838, 16.491], [6.167, 6.162, 16.618], [3.159, 9.804, 16.718], [0.022, 7.586, 16.736], [6.106, 0.01, 16.951], [3.057, 6.132, 17.472], [3.061, 0.027, 17.772], [5.149, 9.146, 17.901], [4.934, 3.044, 17.827], [2.017, 9.094, 18.872], [2.014, 3.09, 18.651], [1.029, 0.825, 18.844], [1.087, 6.823, 18.808], [5.039, 0.745, 19.006], [5.087, 6.798, 18.803], [0.116, 10.512, 18.896], [0.138, 4.499, 18.757], [4.972, 10.501, 19.926], [4.98, 4.52, 19.775], [7.09, 7.552, 20.008], [7.077, 1.542, 20.02], [4.024, 7.547, 20.933], [3.973, 1.514, 21.118], [7.052, 9.851, 21.058], [7.061, 3.814, 20.973], [2.131, 0.087, 21.0], [2.165, 6.138, 20.953], [7.065, 0.07, 22.0], [7.044, 6.105, 22.021], [1.113, 9.192, 22.243], [1.126, 3.064, 22.103], [6.028, 9.202, 23.323], [6.042, 3.212, 23.162], [5.156, 0.95, 23.212], [5.082, 6.887, 23.256], [1.041, 0.797, 23.121], [1.069, 6.833, 23.05], [4.153, 10.697, 23.584], [4.09, 4.66, 23.15]]}, "structure_relaxed_in_r2scan": {"lattice_angstrom": [[8.028, 0.0, 0.0], [0.0, 12.041, 0.0], [-2.136, -1.942, 38.717]], "species": ["Se", "Se", "Se", "Se", "Se", "Rh", "Rh", "Se", "Al", "Al", "Se", "Se", "Se", "Se", "Se", "Se", "Al", "Al", "Al", "Al", "Al", "Al", "As", "As", "As", "As", "As", "As", "Al", "Al", "Al", "Al", "Al", "Al", "As", "As", "As", "As", "As", "As", "Al", "Al", "Al", "Al", "Al", "Al", "As", "As", "As", "As", "As", "As", "Al", "Al", "Al", "Al", "Al", "Al", "As", "As", "As", "As", "As", "As", "Al", "Al", "Al", "Al", "Al", "Al", "As", "As", "As", "As", "As", "As", "Al", "Al", "Al", "Al", "Al", "Al", "As", "As", "As", "As", "As", "As", "Al", "Al", "Al", "Al", "Al", "Al", "As", "As", "As", "As", "As", "As", "Al", "Al", "Al", "Al", "Al", "Al", "As", "As", "As", "As", "As", "As", "Al", "Al", "Al", "Al", "Al", "Al", "Se", "Se", "Se", "Rh", "Se", "Se", "Se", "Al", "Se", "Al", "Se", "Rh", "Se", "Rh", "Se", "Se", "Se", "Se", "Se", "Se", "Se", "Se", "Rh", "Rh", "Rh", "Rh", "Se", "Se", "Se", "Se", "Se", "Se", "Se", "Se", "Rh", "Rh", "Se", "Se", "Se", "Se", "Se", "Se", "Se", "Se", "Rh", "Rh", "Rh", "Rh", "Se", "Se"], "cartesian_positions_angstrom": [[3.11, 6.472, -14.673], [3.085, 0.508, -14.429], [5.227, 9.616, -14.264], [5.248, 3.492, -14.173], [1.356, 2.942, -13.817], [5.034, 11.846, -13.251], [5.105, 6.002, -13.557], [2.166, 9.079, -13.408], [7.94, 8.313, -13.092], [4.226, 8.145, -12.547], [7.889, 6.148, -11.604], [7.905, 10.148, -11.323], [4.069, 1.892, -11.404], [7.968, 1.868, -11.314], [4.143, 10.2, -11.112], [3.983, 6.005, -11.227], [1.973, 1.918, -10.08], [1.929, 10.065, -9.908], [1.82, 6.016, -10.008], [6.028, 1.972, -9.98], [6.06, 6.059, -9.921], [6.1, 10.091, -9.71], [1.966, 8.008, -8.573], [1.971, 3.977, -8.644], [1.991, 12.052, -8.506], [6.018, 4.017, -8.575], [6.027, 8.012, -8.461], [6.029, 0.07, -8.407], [3.983, 4.042, -7.172], [3.978, 8.008, -7.1], [8.026, 4.0, -7.146], [3.991, 12.038, -7.071], [0.016, 0.022, -7.052], [0.008, 8.013, -7.057], [4.002, 2.039, -5.703], [4.002, 6.008, -5.692], [4.003, 10.018, -5.681], [8.034, 2.033, -5.668], [8.034, 5.99, -5.686], [8.032, 10.033, -5.67], [6.021, 10.034, -4.257], [6.021, 2.007, -4.257], [6.021, 6.021, -4.257], [2.007, 10.034, -4.257], [2.007, 2.007, -4.257], [2.007, 6.021, -4.257], [6.021, 0.0, -2.838], [6.021, 4.014, -2.838], [6.021, 8.028, -2.838], [2.007, 12.041, -2.838], [2.007, 4.014, -2.838], [2.007, 8.028, -2.838], [0.0, 8.028, -1.419], [0.0, 0.0, -1.419], [0.0, 4.014, -1.419], [4.014, 8.028, -1.419], [4.014, 0.0, -1.419], [4.014, 4.014, -1.419], [0.0, 10.034, 0.0], [0.0, 2.007, 0.0], [0.0, 6.021, 0.0], [4.014, 10.034, 0.0], [4.014, 2.007, 0.0], [4.014, 6.021, 0.0], [2.007, 6.021, 1.419], [2.007, 10.034, 1.419], [2.007, 2.007, 1.419], [6.021, 6.021, 1.419], [6.021, 10.034, 1.419], [6.021, 2.007, 1.419], [2.007, 8.028, 2.838], [2.007, 0.0, 2.838], [2.007, 4.014, 2.838], [6.021, 8.028, 2.838], [6.021, 0.0, 2.838], [6.021, 4.014, 2.838], [4.014, 4.014, 4.257], [4.014, 8.028, 4.257], [4.014, 0.0, 4.257], [8.028, 4.014, 4.257], [8.028, 8.028, 4.257], [8.028, 0.0, 4.257], [4.023, 6.011, 5.664], [4.022, 10.04, 5.684], [4.033, 2.007, 5.663], [8.02, 6.015, 5.664], [8.016, 10.038, 5.693], [8.018, 2.007, 5.694], [2.007, 5.996, 7.062], [2.034, 2.014, 7.074], [2.01, 10.023, 7.1], [6.023, 6.0, 7.098], [6.004, 2.004, 7.136], [6.013, 10.055, 7.143], [2.016, 7.981, 8.47], [2.038, 0.019, 8.489], [5.989, 8.005, 8.503], [2.031, 4.008, 8.497], [6.017, 4.013, 8.558], [6.006, 0.025, 8.611], [-0.001, 7.969, 9.861], [3.987, 7.958, 9.939], [0.074, 0.058, 9.938], [0.043, 3.956, 9.932], [3.994, 4.085, 9.982], [3.952, -0.007, 10.024], [0.121, 10.024, 11.175], [0.03, 5.956, 11.286], [3.909, 9.936, 11.365], [3.934, 2.086, 11.389], [0.115, 2.016, 11.483], [3.94, 6.046, 11.516], [6.101, 9.882, 12.423], [6.001, 2.026, 12.684], [6.097, 6.021, 12.734], [1.901, 9.51, 12.806], [1.836, 6.357, 12.939], [2.075, 2.499, 12.998], [6.046, 11.889, 13.757], [6.596, 8.072, 13.911], [5.865, 3.944, 14.201], [1.147, 7.972, 14.527], [1.563, 4.428, 14.449], [1.724, 10.865, 14.788], [2.911, 1.734, 15.116], [4.152, 11.706, 15.301], [3.296, 7.786, 15.423], [6.952, 3.798, 16.538], [-0.051, 1.48, 16.525], [3.067, 3.818, 16.462], [6.15, 6.177, 16.628], [3.201, 9.851, 16.655], [0.012, 7.604, 16.733], [6.091, 0.053, 16.925], [3.035, 6.151, 17.473], [3.068, 0.056, 17.764], [5.151, 9.165, 17.892], [4.948, 3.061, 17.84], [1.984, 9.107, 18.792], [2.024, 3.078, 18.63], [1.038, 0.814, 18.878], [1.057, 6.838, 18.814], [5.058, 0.764, 19.006], [5.075, 6.815, 18.806], [0.097, 10.542, 18.925], [0.144, 4.5, 18.798], [4.953, 10.516, 19.919], [4.977, 4.543, 19.774], [7.066, 7.565, 20.025], [7.08, 1.549, 20.021], [4.006, 7.567, 20.93], [3.984, 1.528, 21.124], [7.03, 9.87, 21.07], [7.036, 3.826, 20.99], [2.151, 0.086, 21.02], [2.139, 6.162, 20.958], [7.071, 0.095, 22.002], [7.022, 6.109, 22.036], [1.079, 9.187, 22.249], [1.097, 3.052, 22.129], [5.984, 9.202, 23.336], [6.019, 3.227, 23.194], [5.192, 0.947, 23.232], [5.061, 6.876, 23.3], [1.029, 0.794, 23.134], [1.04, 6.836, 23.055], [4.13, 10.726, 23.53], [4.063, 4.657, 23.16]]}}, {"contact_face": "(10-11)", "contact_strains_percent": [-5.2, -6.3], "area_angstrom2": 64.4, "formula": "Al37As32Rh12Se40", "electron_barrier_eV": 1.15, "hole_barrier_eV": 0.85, "interface_energy_J_per_m2": -0.43, "rough_electron_barriers_at_the_semiconductors_upper_and_lower_faces_from_the_field_in_its_middle_eV": [0.73, 1.57], "k_mesh": [4, 4, 1], "largest_force_eV_per_angstrom": 0.102, "relaxation_settled": true, "thickest_mixed_layer_angstrom": 1.5, "contact_atoms": 52, "contact_atoms_over_3.6_angstrom_from_the_semiconductors": 38, "structure_from_the_learned_potential": {"lattice_angstrom": [[8.028, 0.0, 0.0], [0.0, 8.028, 0.0], [-0.36, -4.267, 40.585]], "species": ["Se", "Se", "Se", "Se", "Rh", "Rh", "Se", "Se", "Se", "Se", "Al", "Se", "Se", "Se", "Se", "Al", "Al", "Al", "Al", "As", "As", "As", "As", "Al", "Al", "Al", "Al", "As", "As", "As", "As", "Al", "Al", "Al", "Al", "As", "As", "As", "As", "Al", "Al", "Al", "Al", "As", "As", "As", "As", "Al", "Al", "Al", "Al", "As", "As", "As", "As", "Al", "Al", "Al", "Al", "As", "As", "As", "As", "Al", "Al", "Al", "Al", "As", "As", "As", "As", "Al", "Al", "Al", "Al", "As", "As", "As", "As", "Al", "Al", "Al", "Al", "Se", "Se", "Se", "Se", "Se", "Se", "Se", "Se", "Rh", "Rh", "Rh", "Rh", "Se", "Se", "Se", "Se", "Se", "Se", "Se", "Se", "Rh", "Rh", "Se", "Se", "Se", "Se", "Se", "Se", "Se", "Se", "Rh", "Rh", "Rh", "Rh", "Se", "Se", "Se", "Se"], "cartesian_positions_angstrom": [[7.476, 4.629, -15.467], [6.502, 1.465, -15.406], [2.521, 5.482, -15.349], [3.422, 0.573, -15.314], [0.528, 2.552, -14.791], [4.619, 6.543, -14.69], [1.519, 8.493, -13.956], [5.729, 4.413, -13.863], [6.453, 7.819, -13.795], [2.348, 3.786, -13.69], [7.996, 3.902, -12.67], [4.036, 6.045, -11.427], [4.005, 1.939, -11.346], [7.985, 1.973, -11.191], [0.027, 5.979, -11.358], [5.945, 6.007, -9.982], [2.114, 5.995, -9.981], [2.117, 2.017, -9.911], [5.868, 2.027, -9.884], [1.991, 8.002, -8.543], [6.034, 8.005, -8.533], [2.023, 4.026, -8.506], [6.006, 4.041, -8.498], [4.011, -0.015, -7.124], [8.029, 4.021, -7.107], [8.029, 8.019, -7.101], [4.013, 4.024, -7.078], [4.011, 6.028, -5.664], [4.014, 1.995, -5.684], [8.028, 6.018, -5.67], [8.029, 2.007, -5.683], [6.021, 2.007, -4.257], [6.021, 6.021, -4.257], [2.007, 2.007, -4.257], [2.007, 6.021, -4.257], [6.021, 4.014, -2.838], [6.021, 0.0, -2.838], [2.007, 4.014, -2.838], [2.007, 0.0, -2.838], [0.0, 0.0, -1.419], [0.0, 4.014, -1.419], [4.014, 0.0, -1.419], [4.014, 4.014, -1.419], [0.0, 2.007, 0.0], [0.0, 6.021, 0.0], [4.014, 2.007, 0.0], [4.014, 6.021, 0.0], [2.007, 6.021, 1.419], [2.007, 2.007, 1.419], [6.021, 6.021, 1.419], [6.021, 2.007, 1.419], [2.007, 0.0, 2.838], [2.007, 4.014, 2.838], [6.021, 0.0, 2.838], [6.021, 4.014, 2.838], [4.014, 4.014, 4.257], [4.014, 0.0, 4.257], [8.028, 4.014, 4.257], [8.028, 0.0, 4.257], [4.017, 6.019, 5.679], [4.012, 2.008, 5.68], [8.025, 6.022, 5.68], [8.03, 2.006, 5.679], [6.022, 2.004, 7.093], [2.008, 6.017, 7.093], [6.02, 6.023, 7.104], [2.007, 2.009, 7.104], [2.014, 8.02, 8.518], [6.027, 4.006, 8.518], [6.011, 0.006, 8.529], [1.997, 4.019, 8.529], [0.004, 8.023, 9.925], [4.018, 4.01, 9.925], [4.005, 0.004, 9.958], [8.019, 4.017, 9.958], [4.064, 6.001, 11.365], [0.05, 1.987, 11.365], [4.014, 2.026, 11.376], [0.0, 6.04, 11.376], [6.061, 1.957, 12.735], [2.048, 5.97, 12.736], [6.043, 6.029, 12.842], [2.029, 2.015, 12.842], [5.964, 3.929, 14.104], [1.951, 7.943, 14.105], [5.593, 0.065, 14.139], [1.578, 4.079, 14.14], [4.237, 5.5, 15.882], [0.223, 1.486, 15.885], [3.41, 2.29, 15.896], [7.424, 6.304, 15.896], [6.314, 0.27, 16.672], [2.301, 4.285, 16.67], [2.263, 0.347, 16.689], [6.276, 4.36, 16.688], [5.201, 2.302, 17.417], [1.189, 6.316, 17.416], [0.255, 3.219, 17.438], [4.268, 7.231, 17.439], [6.19, 5.231, 18.98], [2.174, 1.221, 18.982], [3.185, 4.384, 19.001], [7.196, 0.368, 19.002], [0.222, 6.301, 19.719], [4.232, 2.288, 19.722], [5.283, 0.196, 20.425], [1.28, 4.21, 20.432], [2.285, 7.373, 20.464], [6.303, 3.348, 20.453], [7.302, 6.296, 22.023], [3.295, 2.279, 22.046], [4.215, 5.419, 22.073], [0.186, 1.413, 22.058], [2.214, 4.284, 22.8], [6.201, 0.279, 22.795], [2.206, 0.273, 22.811], [6.228, 4.286, 22.822], [4.208, 7.19, 23.616], [0.216, 3.177, 23.62], [1.146, 6.292, 23.547], [5.141, 2.297, 23.631]]}, "structure_relaxed_in_r2scan": {"lattice_angstrom": [[8.028, 0.0, 0.0], [0.0, 8.028, 0.0], [-0.41, -4.296, 40.592]], "species": ["Se", "Se", "Se", "Se", "Rh", "Rh", "Se", "Se", "Se", "Se", "Al", "Se", "Se", "Se", "Se", "Al", "Al", "Al", "Al", "As", "As", "As", "As", "Al", "Al", "Al", "Al", "As", "As", "As", "As", "Al", "Al", "Al", "Al", "As", "As", "As", "As", "Al", "Al", "Al", "Al", "As", "As", "As", "As", "Al", "Al", "Al", "Al", "As", "As", "As", "As", "Al", "Al", "Al", "Al", "As", "As", "As", "As", "Al", "Al", "Al", "Al", "As", "As", "As", "As", "Al", "Al", "Al", "Al", "As", "As", "As", "As", "Al", "Al", "Al", "Al", "Se", "Se", "Se", "Se", "Se", "Se", "Se", "Se", "Rh", "Rh", "Rh", "Rh", "Se", "Se", "Se", "Se", "Se", "Se", "Se", "Se", "Rh", "Rh", "Se", "Se", "Se", "Se", "Se", "Se", "Se", "Se", "Rh", "Rh", "Rh", "Rh", "Se", "Se", "Se", "Se"], "cartesian_positions_angstrom": [[7.5, 4.669, -15.432], [6.49, 1.501, -15.374], [2.52, 5.485, -15.377], [3.453, 0.624, -15.334], [0.522, 2.595, -14.761], [4.589, 6.564, -14.7], [1.493, 8.484, -14.065], [5.69, 4.448, -13.904], [6.416, 7.836, -13.788], [2.389, 3.77, -13.716], [8.002, 3.858, -12.653], [4.045, 6.042, -11.435], [3.999, 1.939, -11.336], [7.974, 1.942, -11.162], [0.038, 5.95, -11.363], [5.952, 6.001, -9.988], [2.122, 5.99, -9.988], [2.118, 2.012, -9.903], [5.862, 2.021, -9.876], [1.993, 7.994, -8.542], [6.031, 7.996, -8.532], [2.022, 4.026, -8.508], [6.002, 4.04, -8.5], [4.011, -0.024, -7.124], [8.027, 4.022, -7.112], [8.028, 8.013, -7.107], [4.011, 4.023, -7.079], [4.011, 6.026, -5.659], [4.014, 1.991, -5.683], [8.028, 6.016, -5.667], [8.029, 2.006, -5.685], [6.021, 2.007, -4.257], [6.021, 6.021, -4.257], [2.007, 2.007, -4.257], [2.007, 6.021, -4.257], [6.021, 4.014, -2.838], [6.021, 0.0, -2.838], [2.007, 4.014, -2.838], [2.007, 0.0, -2.838], [0.0, 0.0, -1.419], [0.0, 4.014, -1.419], [4.014, 0.0, -1.419], [4.014, 4.014, -1.419], [0.0, 2.007, 0.0], [0.0, 6.021, 0.0], [4.014, 2.007, 0.0], [4.014, 6.021, 0.0], [2.007, 6.021, 1.419], [2.007, 2.007, 1.419], [6.021, 6.021, 1.419], [6.021, 2.007, 1.419], [2.007, 0.0, 2.838], [2.007, 4.014, 2.838], [6.021, 0.0, 2.838], [6.021, 4.014, 2.838], [4.014, 4.014, 4.257], [4.014, 0.0, 4.257], [8.028, 4.014, 4.257], [8.028, 0.0, 4.257], [4.018, 6.019, 5.685], [4.013, 2.008, 5.686], [8.027, 6.022, 5.686], [8.032, 2.006, 5.685], [6.023, 2.002, 7.093], [2.01, 6.016, 7.094], [6.022, 6.023, 7.104], [2.008, 2.009, 7.104], [2.016, 8.02, 8.52], [6.03, 4.006, 8.52], [6.015, 0.005, 8.533], [2.002, 4.019, 8.534], [0.01, 8.021, 9.924], [4.024, 4.008, 9.924], [4.008, 0.003, 9.956], [8.021, 4.016, 9.956], [4.068, 6.002, 11.362], [0.053, 1.988, 11.362], [4.014, 2.023, 11.377], [0.0, 6.038, 11.376], [6.065, 1.955, 12.729], [2.052, 5.969, 12.728], [6.044, 6.028, 12.836], [2.029, 2.013, 12.835], [5.958, 3.924, 14.091], [1.948, 7.937, 14.093], [5.574, 0.068, 14.144], [1.561, 4.082, 14.142], [4.233, 5.489, 15.912], [0.218, 1.472, 15.913], [3.401, 2.28, 15.9], [7.41, 6.294, 15.897], [6.312, 0.262, 16.684], [2.3, 4.279, 16.676], [2.269, 0.344, 16.694], [6.28, 4.358, 16.691], [5.202, 2.304, 17.417], [1.189, 6.318, 17.412], [0.263, 3.23, 17.46], [4.275, 7.243, 17.467], [6.182, 5.231, 18.982], [2.168, 1.222, 18.986], [3.178, 4.378, 19.011], [7.195, 0.367, 19.022], [0.219, 6.304, 19.715], [4.228, 2.293, 19.728], [5.277, 0.217, 20.448], [1.265, 4.222, 20.442], [2.282, 7.373, 20.466], [6.296, 3.367, 20.474], [7.314, 6.296, 22.047], [3.31, 2.284, 22.068], [4.222, 5.415, 22.084], [0.185, 1.408, 22.061], [2.211, 4.303, 22.783], [6.208, 0.291, 22.815], [2.218, 0.27, 22.803], [6.241, 4.284, 22.862], [4.219, 7.204, 23.622], [0.239, 3.188, 23.642], [1.156, 6.304, 23.564], [5.135, 2.302, 23.669]]}}, {"contact_face": "(11-20)", "contact_strains_percent": [0.7, -5.8], "area_angstrom2": 96.7, "formula": "Al56As48Rh15Se47", "electron_barrier_eV": 1.08, "hole_barrier_eV": 0.92, "interface_energy_J_per_m2": 0.04, "k_mesh": [6, 2, 1], "largest_force_eV_per_angstrom": 0.039, "relaxation_settled": true, "thickest_mixed_layer_angstrom": 1.7, "contact_atoms": 62, "contact_atoms_over_3.6_angstrom_from_the_semiconductors": 41, "structure_from_the_learned_potential": {"lattice_angstrom": [[4.014, 4.014, 0.0], [-12.041, 12.041, 0.0], [0.557, 2.095, 38.832]], "species": ["Se", "Se", "Se", "Rh", "Se", "Se", "Se", "Rh", "Al", "Se", "Se", "Se", "Se", "Se", "Se", "Al", "Al", "Al", "Al", "Al", "Al", "As", "As", "As", "As", "As", "As", "Al", "Al", "Al", "Al", "Al", "Al", "As", "As", "As", "As", "As", "As", "Al", "Al", "Al", "Al", "Al", "Al", "As", "As", "As", "As", "As", "As", "Al", "Al", "Al", "Al", "Al", "Al", "As", "As", "As", "As", "As", "As", "Al", "Al", "Al", "Al", "Al", "Al", "As", "As", "As", "As", "As", "As", "Al", "Al", "Al", "Al", "Al", "Al", "As", "As", "As", "As", "As", "As", "Al", "Al", "Al", "Al", "Al", "Al", "As", "As", "As", "As", "As", "As", "Al", "Al", "Al", "Al", "Al", "Al", "As", "As", "As", "As", "As", "As", "Al", "Al", "Al", "Al", "Al", "Al", "Se", "Se", "Se", "Se", "Se", "Se", "Rh", "Al", "Se", "Se", "Se", "Se", "Se", "Rh", "Rh", "Se", "Se", "Se", "Se", "Se", "Se", "Rh", "Rh", "Rh", "Rh", "Se", "Se", "Se", "Se", "Se", "Se", "Se", "Se", "Rh", "Rh", "Se", "Se", "Se", "Se", "Se", "Se", "Se", "Se", "Rh", "Rh", "Rh", "Rh", "Se", "Se"], "cartesian_positions_angstrom": [[-7.249, 10.096, -14.395], [-3.776, 10.643, -14.261], [-1.437, 4.175, -14.228], [-3.482, 5.344, -13.953], [2.312, 4.739, -13.952], [-10.524, 11.228, -13.305], [-5.984, 12.866, -13.311], [-8.23, 12.005, -13.204], [0.459, 3.983, -12.665], [-3.996, 6.004, -11.478], [0.044, 6.026, -11.385], [0.074, 1.982, -11.32], [-4.002, 9.923, -11.329], [-8.263, 13.92, -11.234], [-7.966, 10.19, -11.261], [-6.024, 6.022, -10.054], [-2.088, 6.018, -10.018], [-6.075, 14.025, -9.978], [-2.001, 2.04, -9.91], [-5.918, 10.087, -9.925], [1.954, 1.956, -9.751], [-1.985, 8.025, -8.594], [-6.0, 8.018, -8.574], [-2.015, 4.046, -8.539], [2.017, 4.045, -8.487], [-5.984, 12.072, -8.501], [-10.111, 11.962, -8.456], [-4.0, 8.026, -7.147], [-0.026, 8.032, -7.117], [-8.021, 12.017, -7.118], [-7.979, 8.026, -7.106], [-0.016, 4.042, -7.094], [3.988, 4.001, -7.019], [-8.018, 10.029, -5.675], [-8.042, 14.014, -5.665], [-4.011, 6.024, -5.694], [-4.007, 10.024, -5.69], [-0.002, 2.03, -5.674], [-0.001, 6.035, -5.678], [-6.021, 6.021, -4.257], [-6.021, 10.034, -4.257], [-2.007, 2.007, -4.257], [-2.007, 6.021, -4.257], [-10.034, 10.034, -4.257], [2.007, 2.007, -4.257], [-6.021, 8.028, -2.838], [-6.021, 12.041, -2.838], [-2.007, 4.014, -2.838], [-2.007, 8.028, -2.838], [-10.034, 12.041, -2.838], [2.007, 4.014, -2.838], [-4.014, 4.014, -1.419], [-4.014, 8.028, -1.419], [0.0, 0.0, -1.419], [0.0, 4.014, -1.419], [-8.028, 8.028, -1.419], [-8.028, 12.041, -1.419], [-4.014, 6.021, 0.0], [-4.014, 10.034, 0.0], [0.0, 2.007, 0.0], [0.0, 6.021, 0.0], [-8.028, 10.034, 0.0], [-8.028, 14.048, 0.0], [-2.007, 2.007, 1.419], [-2.007, 6.021, 1.419], [-10.034, 10.034, 1.419], [2.007, 2.007, 1.419], [-6.021, 6.021, 1.419], [-6.021, 10.034, 1.419], [-2.007, 4.014, 2.838], [-2.007, 8.028, 2.838], [-10.034, 12.041, 2.838], [2.007, 4.014, 2.838], [-6.021, 8.028, 2.838], [-6.021, 12.041, 2.838], [0.0, 0.0, 4.257], [0.0, 4.014, 4.257], [-8.028, 8.028, 4.257], [-8.028, 12.041, 4.257], [-4.014, 4.014, 4.257], [-4.014, 8.028, 4.257], [-0.015, 2.011, 5.678], [-0.014, 6.024, 5.678], [-8.011, 10.029, 5.677], [-8.03, 14.049, 5.673], [-4.011, 6.021, 5.686], [-3.998, 10.029, 5.685], [-6.013, 14.033, 7.073], [1.998, 2.027, 7.078], [-2.028, 2.033, 7.093], [-6.002, 9.999, 7.106], [-2.011, 6.041, 7.118], [-1.994, 10.021, 7.124], [-10.038, 12.044, 8.466], [-5.994, 12.024, 8.494], [1.97, 4.038, 8.508], [-2.034, 4.03, 8.537], [-5.983, 8.002, 8.558], [-1.989, 8.026, 8.574], [-0.007, 0.04, 9.862], [-8.023, 12.02, 9.861], [-0.036, 4.044, 9.942], [-4.0, 11.987, 9.942], [-4.003, 4.045, 10.017], [-3.984, 8.003, 10.021], [-8.07, 14.071, 11.225], [-8.021, 10.029, 11.293], [-0.024, 2.017, 11.337], [-0.022, 6.018, 11.425], [-3.988, 10.017, 11.423], [-3.992, 6.01, 11.504], [-10.087, 10.112, 12.586], [2.022, 2.015, 12.675], [-6.049, 9.865, 12.768], [2.005, 5.981, 12.775], [-1.973, 6.095, 12.932], [-6.026, 6.084, 12.938], [-5.825, 12.096, 13.902], [-9.961, 12.065, 13.966], [-1.936, 3.905, 14.232], [-6.064, 8.052, 14.263], [2.057, 3.963, 14.277], [-1.855, 8.063, 14.344], [0.179, 0.546, 15.552], [-0.131, 2.936, 15.603], [-6.431, 12.166, 16.205], [-9.499, 10.84, 17.062], [-4.116, 7.262, 17.064], [-10.08, 13.243, 17.074], [-3.561, 4.951, 17.056], [-7.762, 14.103, 17.094], [-1.848, 8.112, 17.072], [-0.289, 3.634, 17.898], [-6.628, 9.262, 17.945], [-2.87, 10.048, 18.104], [3.223, 4.157, 17.852], [-1.448, 6.926, 19.107], [-7.506, 12.865, 19.187], [-5.299, 7.554, 19.242], [0.721, 1.639, 19.148], [-2.329, 4.65, 19.181], [-8.374, 10.589, 19.209], [-5.146, 12.287, 19.13], [0.885, 6.362, 19.168], [-3.739, 9.148, 20.165], [2.27, 3.199, 20.185], [-4.272, 5.584, 20.342], [-10.369, 11.689, 20.312], [-1.058, 4.311, 21.326], [-7.068, 10.295, 21.284], [1.214, 5.135, 21.346], [-4.805, 11.111, 21.296], [-6.545, 7.903, 21.354], [-0.521, 1.928, 21.325], [-3.274, 6.633, 22.503], [-9.38, 12.689, 22.246], [0.17, 7.128, 22.554], [-5.871, 13.103, 22.402], [1.571, 3.898, 23.528], [-4.477, 9.951, 23.489], [-2.24, 4.609, 23.455], [-8.29, 10.656, 23.376], [0.749, 1.589, 23.481], [-5.325, 7.687, 23.487], [-2.189, 9.403, 23.667], [-8.14, 15.388, 23.601]]}, "structure_relaxed_in_r2scan": {"lattice_angstrom": [[4.014, 4.014, 0.0], [-12.041, 12.041, 0.0], [0.53, 2.152, 38.803]], "species": ["Se", "Se", "Se", "Rh", "Se", "Se", "Se", "Rh", "Al", "Se", "Se", "Se", "Se", "Se", "Se", "Al", "Al", "Al", "Al", "Al", "Al", "As", "As", "As", "As", "As", "As", "Al", "Al", "Al", "Al", "Al", "Al", "As", "As", "As", "As", "As", "As", "Al", "Al", "Al", "Al", "Al", "Al", "As", "As", "As", "As", "As", "As", "Al", "Al", "Al", "Al", "Al", "Al", "As", "As", "As", "As", "As", "As", "Al", "Al", "Al", "Al", "Al", "Al", "As", "As", "As", "As", "As", "As", "Al", "Al", "Al", "Al", "Al", "Al", "As", "As", "As", "As", "As", "As", "Al", "Al", "Al", "Al", "Al", "Al", "As", "As", "As", "As", "As", "As", "Al", "Al", "Al", "Al", "Al", "Al", "As", "As", "As", "As", "As", "As", "Al", "Al", "Al", "Al", "Al", "Al", "Se", "Se", "Se", "Se", "Se", "Se", "Rh", "Al", "Se", "Se", "Se", "Se", "Se", "Rh", "Rh", "Se", "Se", "Se", "Se", "Se", "Se", "Rh", "Rh", "Rh", "Rh", "Se", "Se", "Se", "Se", "Se", "Se", "Se", "Se", "Rh", "Rh", "Se", "Se", "Se", "Se", "Se", "Se", "Se", "Se", "Rh", "Rh", "Rh", "Rh", "Se", "Se"], "cartesian_positions_angstrom": [[-7.26, 10.057, -14.388], [-3.774, 10.589, -14.228], [-1.45, 4.099, -14.193], [-3.489, 5.344, -13.914], [2.341, 4.643, -13.928], [-10.531, 11.192, -13.29], [-5.987, 12.837, -13.275], [-8.233, 11.964, -13.2], [0.454, 3.976, -12.656], [-4.001, 6.022, -11.471], [0.044, 6.038, -11.389], [0.074, 1.976, -11.295], [-4.012, 9.936, -11.3], [-8.258, 13.867, -11.22], [-7.953, 10.194, -11.232], [-6.011, 6.041, -10.044], [-2.085, 6.021, -10.025], [-6.07, 14.028, -9.962], [-2.006, 2.043, -9.918], [-5.916, 10.098, -9.891], [1.956, 1.967, -9.746], [-1.983, 8.031, -8.596], [-6.003, 8.024, -8.557], [-2.016, 4.049, -8.544], [2.018, 4.056, -8.489], [-5.982, 12.082, -8.478], [-10.113, 11.97, -8.451], [-3.993, 8.032, -7.147], [-0.021, 8.036, -7.122], [-8.028, 12.024, -7.111], [-7.979, 8.031, -7.092], [-0.018, 4.044, -7.1], [3.984, 4.005, -7.021], [-8.018, 10.036, -5.671], [-8.044, 14.02, -5.662], [-4.01, 6.029, -5.696], [-4.007, 10.024, -5.687], [-0.002, 2.034, -5.672], [-0.002, 6.04, -5.68], [-6.021, 6.021, -4.257], [-6.021, 10.034, -4.257], [-2.007, 2.007, -4.257], [-2.007, 6.021, -4.257], [-10.034, 10.034, -4.257], [2.007, 2.007, -4.257], [-6.021, 8.028, -2.838], [-6.021, 12.041, -2.838], [-2.007, 4.014, -2.838], [-2.007, 8.028, -2.838], [-10.034, 12.041, -2.838], [2.007, 4.014, -2.838], [-4.014, 4.014, -1.419], [-4.014, 8.028, -1.419], [0.0, 0.0, -1.419], [0.0, 4.014, -1.419], [-8.028, 8.028, -1.419], [-8.028, 12.041, -1.419], [-4.014, 6.021, 0.0], [-4.014, 10.034, 0.0], [0.0, 2.007, 0.0], [0.0, 6.021, 0.0], [-8.028, 10.034, 0.0], [-8.028, 14.048, 0.0], [-2.007, 2.007, 1.419], [-2.007, 6.021, 1.419], [-10.034, 10.034, 1.419], [2.007, 2.007, 1.419], [-6.021, 6.021, 1.419], [-6.021, 10.034, 1.419], [-2.007, 4.014, 2.838], [-2.007, 8.028, 2.838], [-10.034, 12.041, 2.838], [2.007, 4.014, 2.838], [-6.021, 8.028, 2.838], [-6.021, 12.041, 2.838], [0.0, 0.0, 4.257], [0.0, 4.014, 4.257], [-8.028, 8.028, 4.257], [-8.028, 12.041, 4.257], [-4.014, 4.014, 4.257], [-4.014, 8.028, 4.257], [-0.014, 2.01, 5.677], [-0.011, 6.023, 5.677], [-8.015, 10.03, 5.674], [-8.032, 14.05, 5.672], [-4.008, 6.02, 5.683], [-4.0, 10.029, 5.682], [-6.016, 14.034, 7.075], [1.997, 2.022, 7.083], [-2.025, 2.023, 7.096], [-6.007, 10.003, 7.1], [-2.007, 6.032, 7.116], [-1.994, 10.018, 7.115], [-10.042, 12.041, 8.473], [-6.003, 12.025, 8.489], [1.972, 4.031, 8.513], [-2.027, 4.021, 8.532], [-5.987, 8.002, 8.538], [-1.988, 8.023, 8.561], [-0.006, 0.023, 9.878], [-8.026, 12.022, 9.869], [-0.033, 4.033, 9.951], [-4.004, 11.983, 9.924], [-4.0, 4.037, 10.005], [-3.989, 7.999, 9.999], [-8.077, 14.058, 11.251], [-8.018, 10.016, 11.27], [-0.018, 2.003, 11.345], [-0.024, 6.019, 11.414], [-3.987, 10.012, 11.396], [-3.991, 6.011, 11.475], [-10.072, 10.078, 12.582], [2.011, 1.988, 12.713], [-6.05, 9.844, 12.737], [2.004, 5.973, 12.765], [-1.982, 6.124, 12.914], [-6.021, 6.073, 12.91], [-5.742, 12.057, 13.891], [-9.919, 12.011, 13.973], [-1.973, 3.913, 14.197], [-6.044, 8.042, 14.228], [2.028, 3.973, 14.263], [-1.878, 8.078, 14.334], [0.176, 0.589, 15.522], [-0.214, 2.952, 15.602], [-6.46, 12.183, 16.165], [-9.455, 10.83, 17.026], [-4.093, 7.27, 17.088], [-10.062, 13.256, 17.033], [-3.542, 4.954, 17.07], [-7.734, 14.134, 17.027], [-1.823, 8.102, 17.137], [-0.283, 3.662, 17.899], [-6.606, 9.264, 17.936], [-2.836, 10.084, 18.116], [3.24, 4.179, 17.809], [-1.453, 6.951, 19.194], [-7.51, 12.877, 19.14], [-5.27, 7.561, 19.253], [0.73, 1.644, 19.109], [-2.307, 4.655, 19.178], [-8.361, 10.566, 19.184], [-5.193, 12.29, 19.127], [0.859, 6.382, 19.187], [-3.746, 9.178, 20.16], [2.27, 3.201, 20.152], [-4.217, 5.597, 20.358], [-10.368, 11.688, 20.272], [-1.052, 4.303, 21.334], [-7.075, 10.29, 21.274], [1.216, 5.128, 21.349], [-4.815, 11.128, 21.299], [-6.547, 7.911, 21.365], [-0.524, 1.928, 21.296], [-3.316, 6.624, 22.586], [-9.374, 12.685, 22.222], [0.156, 7.098, 22.561], [-5.88, 13.118, 22.395], [1.584, 3.881, 23.48], [-4.453, 9.973, 23.485], [-2.255, 4.566, 23.46], [-8.312, 10.658, 23.383], [0.751, 1.579, 23.443], [-5.375, 7.726, 23.531], [-2.174, 9.41, 23.67], [-8.137, 15.38, 23.553]]}}, {"contact_face": "(10-11)", "contact_strains_percent": [6.0, 4.8], "area_angstrom2": 80.6, "formula": "Al47As40Rh14Se49", "electron_barrier_eV": 0.92, "hole_barrier_eV": 1.08, "interface_energy_J_per_m2": -0.15, "rough_electron_barriers_at_the_semiconductors_upper_and_lower_faces_from_the_field_in_its_middle_eV": [0.71, 1.12], "k_mesh": [4, 4, 1], "largest_force_eV_per_angstrom": 0.044, "relaxation_settled": true, "thickest_mixed_layer_angstrom": 4.1, "contact_atoms": 63, "contact_atoms_over_3.6_angstrom_from_the_semiconductors": 41, "structure_from_the_learned_potential": {"lattice_angstrom": [[4.014, 8.028, 0.0], [-8.028, 4.014, 0.0], [3.826, -1.698, 43.302]], "species": ["Se", "Se", "Se", "Se", "Rh", "Al", "Rh", "Se", "Se", "Se", "Se", "Se", "Se", "Se", "Al", "Al", "Al", "Al", "Se", "Se", "As", "As", "As", "As", "As", "Al", "Al", "Al", "Al", "Al", "As", "As", "As", "As", "As", "Al", "Al", "Al", "Al", "Al", "As", "As", "As", "As", "As", "Al", "Al", "Al", "Al", "Al", "As", "As", "As", "As", "As", "Al", "Al", "Al", "Al", "Al", "As", "As", "As", "As", "As", "Al", "Al", "Al", "Al", "Al", "As", "As", "As", "As", "As", "Al", "Al", "Al", "Al", "Al", "As", "As", "As", "As", "As", "Al", "Al", "Al", "Al", "Al", "As", "As", "As", "As", "As", "Al", "Al", "Al", "Al", "Al", "Se", "Se", "Se", "Se", "Se", "Al", "Al", "Se", "Se", "Se", "Rh", "Rh", "Se", "Se", "Se", "Se", "Se", "Se", "Se", "Se", "Rh", "Rh", "Rh", "Rh", "Se", "Se", "Se", "Se", "Se", "Se", "Se", "Se", "Rh", "Rh", "Se", "Se", "Se", "Se", "Se", "Se", "Se", "Se", "Rh", "Rh", "Rh", "Rh", "Se", "Se", "Se", "Se"], "cartesian_positions_angstrom": [[-2.127, 4.464, -16.858], [1.274, 8.808, -16.826], [-4.791, 6.707, -16.909], [-4.156, 10.428, -16.835], [-0.36, 0.84, -16.252], [1.904, 4.893, -16.272], [-2.041, 6.908, -16.229], [-5.754, 4.979, -15.552], [-0.423, 3.4, -15.499], [0.344, 6.949, -15.473], [-1.87, 9.225, -14.794], [2.92, 7.876, -14.078], [-2.419, 6.11, -13.994], [-5.751, 8.241, -13.941], [-3.956, 9.815, -13.691], [-4.877, 5.926, -13.358], [-0.599, 7.82, -13.182], [-1.039, 4.11, -13.029], [-3.435, 3.561, -12.777], [-6.669, 4.601, -12.21], [-0.093, 5.97, -11.546], [0.038, 9.656, -11.455], [0.0, 2.393, -11.385], [-3.966, 9.357, -11.234], [-4.06, 6.852, -11.149], [1.924, 5.884, -10.03], [-1.988, 1.844, -9.997], [-1.997, 6.127, -9.969], [-1.952, 10.0, -9.944], [-6.057, 6.2, -9.883], [-2.052, 3.99, -8.66], [-6.016, 4.055, -8.603], [2.041, 7.908, -8.574], [-1.925, 8.045, -8.434], [1.931, 4.083, -8.368], [-4.019, 4.016, -7.153], [-7.999, 3.991, -7.135], [-0.111, 4.016, -7.084], [-4.001, 8.046, -7.076], [0.068, 8.017, -7.063], [0.015, 10.052, -5.689], [-4.011, 6.01, -5.694], [-4.002, 10.048, -5.667], [-0.017, 1.987, -5.695], [-0.012, 6.012, -5.656], [2.007, 6.021, -4.257], [-2.007, 2.007, -4.257], [-2.007, 6.021, -4.257], [-2.007, 10.034, -4.257], [-6.021, 6.021, -4.257], [2.007, 8.028, -2.838], [-2.007, 4.014, -2.838], [-2.007, 8.028, -2.838], [-6.021, 4.014, -2.838], [2.007, 4.014, -2.838], [-4.014, 8.028, -1.419], [4.014, 8.028, -1.419], [0.0, 4.014, -1.419], [0.0, 8.028, -1.419], [-4.014, 4.014, -1.419], [-4.014, 10.034, 0.0], [0.0, 2.007, 0.0], [0.0, 6.021, 0.0], [-4.014, 2.007, 0.0], [-4.014, 6.021, 0.0], [-2.007, 6.021, 1.419], [-2.007, 10.034, 1.419], [-6.021, 6.021, 1.419], [2.007, 6.021, 1.419], [-2.007, 2.007, 1.419], [-2.007, 8.028, 2.838], [-6.021, 4.014, 2.838], [2.007, 4.014, 2.838], [2.007, 8.028, 2.838], [-2.007, 4.014, 2.838], [0.0, 4.014, 4.257], [0.0, 8.028, 4.257], [-4.014, 4.014, 4.257], [-4.014, 8.028, 4.257], [0.0, 0.0, 4.257], [0.001, 6.018, 5.683], [-4.004, 2.005, 5.688], [-4.025, 6.019, 5.68], [-4.005, 10.036, 5.681], [-0.01, 2.008, 5.69], [-2.017, 6.016, 7.081], [2.016, 6.024, 7.088], [-1.997, 10.022, 7.092], [-6.031, 6.032, 7.096], [-2.009, 2.01, 7.119], [-6.018, 4.01, 8.517], [-1.989, 8.012, 8.505], [1.99, 4.025, 8.514], [2.0, 8.016, 8.538], [-2.014, 4.032, 8.539], [-4.008, 8.013, 9.864], [-4.005, 12.023, 9.909], [-4.028, 4.03, 9.928], [-0.007, 7.886, 9.954], [-0.004, 4.168, 9.95], [-0.08, 2.046, 11.248], [-3.923, 1.979, 11.306], [-4.04, 9.957, 11.348], [-3.961, 6.072, 11.394], [-0.004, 6.031, 11.418], [-1.938, 10.071, 12.599], [-6.079, 6.153, 12.585], [-6.406, 4.067, 13.678], [1.144, 3.511, 14.292], [-1.529, 8.966, 14.683], [-4.946, 3.248, 15.51], [1.838, 5.468, 15.49], [-2.649, 4.143, 15.926], [1.17, 7.672, 15.923], [-3.947, 9.872, 15.885], [-4.506, 5.674, 15.957], [1.242, 4.35, 17.485], [-0.929, 10.27, 17.647], [-7.472, 4.813, 17.556], [-1.496, 6.82, 17.643], [0.573, 8.271, 18.235], [-5.347, 6.275, 18.256], [-3.395, 10.221, 18.261], [-1.601, 4.298, 18.21], [-1.397, 1.748, 18.705], [-3.364, 7.748, 18.888], [2.077, 6.195, 18.952], [-3.971, 4.233, 19.007], [-6.312, 6.767, 20.508], [-0.271, 8.785, 20.544], [-2.916, 11.124, 20.547], [-0.9, 5.06, 20.488], [1.581, 5.23, 21.195], [-4.437, 3.253, 21.226], [-1.932, 3.349, 21.842], [-3.963, 9.43, 21.902], [1.43, 7.734, 21.875], [-4.618, 5.736, 21.887], [1.095, 4.275, 23.459], [-0.917, 10.287, 23.46], [-7.538, 4.758, 23.559], [-1.462, 6.729, 23.504], [0.54, 8.211, 24.156], [-5.501, 6.189, 24.174], [-3.447, 10.313, 24.202], [-1.455, 4.204, 24.106], [-1.416, 1.676, 24.778], [-3.378, 7.635, 24.738], [2.091, 6.222, 24.851], [-4.011, 4.126, 24.816]]}, "structure_relaxed_in_r2scan": {"lattice_angstrom": [[4.014, 8.028, 0.0], [-8.028, 4.014, 0.0], [3.854, -1.818, 43.29]], "species": ["Se", "Se", "Se", "Se", "Rh", "Al", "Rh", "Se", "Se", "Se", "Se", "Se", "Se", "Se", "Al", "Al", "Al", "Al", "Se", "Se", "As", "As", "As", "As", "As", "Al", "Al", "Al", "Al", "Al", "As", "As", "As", "As", "As", "Al", "Al", "Al", "Al", "Al", "As", "As", "As", "As", "As", "Al", "Al", "Al", "Al", "Al", "As", "As", "As", "As", "As", "Al", "Al", "Al", "Al", "Al", "As", "As", "As", "As", "As", "Al", "Al", "Al", "Al", "Al", "As", "As", "As", "As", "As", "Al", "Al", "Al", "Al", "Al", "As", "As", "As", "As", "As", "Al", "Al", "Al", "Al", "Al", "As", "As", "As", "As", "As", "Al", "Al", "Al", "Al", "Al", "Se", "Se", "Se", "Se", "Se", "Al", "Al", "Se", "Se", "Se", "Rh", "Rh", "Se", "Se", "Se", "Se", "Se", "Se", "Se", "Se", "Rh", "Rh", "Rh", "Rh", "Se", "Se", "Se", "Se", "Se", "Se", "Se", "Se", "Rh", "Rh", "Se", "Se", "Se", "Se", "Se", "Se", "Se", "Se", "Rh", "Rh", "Rh", "Rh", "Se", "Se", "Se", "Se"], "cartesian_positions_angstrom": [[-2.136, 4.463, -16.841], [1.277, 8.822, -16.806], [-4.756, 6.732, -16.897], [-4.162, 10.452, -16.818], [-0.386, 0.864, -16.219], [1.906, 4.925, -16.265], [-2.065, 6.913, -16.21], [-5.768, 5.02, -15.533], [-0.427, 3.372, -15.477], [0.313, 6.949, -15.445], [-1.893, 9.238, -14.756], [2.916, 7.925, -14.03], [-2.445, 6.071, -13.976], [-5.736, 8.291, -13.934], [-3.955, 9.876, -13.636], [-4.906, 5.999, -13.357], [-0.677, 7.803, -13.14], [-1.098, 4.069, -13.01], [-3.47, 3.507, -12.77], [-6.589, 4.632, -12.13], [-0.099, 5.939, -11.547], [0.024, 9.612, -11.432], [-0.007, 2.408, -11.382], [-3.964, 9.399, -11.184], [-4.052, 6.905, -11.147], [1.908, 5.882, -10.005], [-1.989, 1.855, -9.988], [-1.998, 6.129, -9.97], [-1.939, 10.008, -9.91], [-6.047, 6.179, -9.906], [-2.065, 3.997, -8.65], [-6.012, 4.061, -8.573], [2.045, 7.913, -8.561], [-1.929, 8.04, -8.422], [1.933, 4.059, -8.368], [-4.018, 4.016, -7.136], [-7.998, 3.99, -7.122], [-0.109, 4.018, -7.089], [-4.005, 8.046, -7.072], [0.069, 8.013, -7.062], [0.016, 10.047, -5.683], [-4.011, 6.012, -5.685], [-4.003, 10.046, -5.66], [-0.019, 1.992, -5.691], [-0.011, 6.01, -5.652], [2.007, 6.021, -4.257], [-2.007, 2.007, -4.257], [-2.007, 6.021, -4.257], [-2.007, 10.034, -4.257], [-6.021, 6.021, -4.257], [2.007, 8.028, -2.838], [-2.007, 4.014, -2.838], [-2.007, 8.028, -2.838], [-6.021, 4.014, -2.838], [2.007, 4.014, -2.838], [-4.014, 8.028, -1.419], [4.014, 8.028, -1.419], [0.0, 4.014, -1.419], [0.0, 8.028, -1.419], [-4.014, 4.014, -1.419], [-4.014, 10.034, 0.0], [0.0, 2.007, 0.0], [0.0, 6.021, 0.0], [-4.014, 2.007, 0.0], [-4.014, 6.021, 0.0], [-2.007, 6.021, 1.419], [-2.007, 10.034, 1.419], [-6.021, 6.021, 1.419], [2.007, 6.021, 1.419], [-2.007, 2.007, 1.419], [-2.007, 8.028, 2.838], [-6.021, 4.014, 2.838], [2.007, 4.014, 2.838], [2.007, 8.028, 2.838], [-2.007, 4.014, 2.838], [0.0, 4.014, 4.257], [0.0, 8.028, 4.257], [-4.014, 4.014, 4.257], [-4.014, 8.028, 4.257], [0.0, 0.0, 4.257], [-0.003, 6.021, 5.68], [-4.007, 2.007, 5.685], [-4.027, 6.022, 5.677], [-4.011, 10.038, 5.677], [-0.013, 2.011, 5.685], [-2.02, 6.021, 7.086], [2.01, 6.034, 7.091], [-2.003, 10.03, 7.09], [-6.035, 6.042, 7.096], [-2.01, 2.018, 7.121], [-6.023, 4.02, 8.508], [-2.002, 8.023, 8.505], [1.982, 4.036, 8.515], [1.998, 8.028, 8.534], [-2.017, 4.039, 8.54], [-4.02, 8.027, 9.875], [-4.004, 12.035, 9.91], [-4.038, 4.041, 9.923], [-0.014, 7.905, 9.949], [-0.009, 4.172, 9.963], [-0.092, 2.041, 11.245], [-3.921, 2.006, 11.29], [-4.044, 9.979, 11.341], [-3.98, 6.075, 11.381], [-0.01, 6.053, 11.402], [-1.934, 10.118, 12.599], [-6.095, 6.172, 12.611], [-6.394, 4.093, 13.732], [1.104, 3.624, 14.201], [-1.43, 8.939, 14.605], [-4.85, 3.209, 15.48], [1.924, 5.485, 15.542], [-2.584, 4.121, 15.916], [1.282, 7.655, 15.946], [-3.851, 9.613, 15.889], [-4.442, 5.646, 15.99], [1.188, 4.32, 17.481], [-0.862, 10.203, 17.61], [-7.414, 4.715, 17.555], [-1.425, 6.765, 17.655], [0.622, 8.22, 18.238], [-5.281, 6.184, 18.248], [-3.293, 10.145, 18.246], [-1.486, 4.256, 18.195], [-1.321, 1.682, 18.703], [-3.308, 7.684, 18.89], [2.1, 6.116, 18.956], [-3.911, 4.152, 19.002], [-6.262, 6.695, 20.489], [-0.226, 8.709, 20.549], [-2.862, 11.046, 20.54], [-0.839, 4.992, 20.497], [1.62, 5.158, 21.203], [-4.402, 3.175, 21.227], [-1.907, 3.265, 21.835], [-3.933, 9.366, 21.912], [1.467, 7.663, 21.897], [-4.599, 5.648, 21.906], [1.127, 4.2, 23.464], [-0.89, 10.194, 23.46], [-7.508, 4.655, 23.556], [-1.45, 6.633, 23.505], [0.558, 8.127, 24.161], [-5.49, 6.082, 24.184], [-3.421, 10.223, 24.222], [-1.421, 4.095, 24.105], [-1.39, 1.59, 24.768], [-3.357, 7.547, 24.746], [2.114, 6.12, 24.872], [-3.98, 4.026, 24.838]]}}], "notes_on_the_results": {"notes": ["in 3 of its 4 cells the two crystals have mixed, so the interface isn't abrupt: the barrier there is that of the mixed layer found, and not of the contact's own crystal and face, and the interface energy includes the heat of that reaction, as far as this thin cell and short search let it go", "the search could add or remove atoms at the chemical potentials given, as if from a reservoir, and the interface energy includes what that gained; had the two crystals been their only source, with pure elements left over, the same cells would give 0.56 J/m², or less if those elements reacted in turn"]}, "run_times": ["structure search with the learned potential PET-MAD, 7 runs (121 to 182 atoms): 510 to 1,042 s each on 16 vCPUs (AMD EPYC).", "r²SCAN relaxation in our DFT code, 4 runs (121 to 168 atoms): 135 to 466 s each on 16 vCPUs (AMD EPYC, Intel Xeon).", "r²SCAN single point in our DFT code (168 atoms): 856 s on 16 vCPUs (AMD EPYC).", "r²SCAN single point in our DFT code (121 atoms): 173 s on 16 vCPUs (AMD EPYC).", "r²SCAN single point in our DFT code, 2 runs (150 to 166 atoms): 133 to 433 s each on 60 vCPUs (AMD EPYC, Intel Xeon)."]}